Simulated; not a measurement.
{"formula": "KNaAuP", "space_group": "P2_1/m", "property": "relaxed structure and formation energy", "method": {"name": "r²SCAN+rVV10", "program": "dft"}, "notes": ["A learned potential took the relaxation's first steps, and DFT finished it. No distortion of lower symmetry was looked for, except any that an order of spins or orbitals brings, so the crystal may be unstable against one.", "The values with spin–orbit coupling rest on a further run, with no atom moved. All the others leave it out.", "The hull is built from a list of measured and predicted phases of these elements, in the same method. Most of those were relaxed by a learned potential and then loosely by DFT, which in a few left the potential's cell as it was.", "In our tests the cohesive energies of 22 transition metals missed by 0.4 eV per atom on average, and a compound carries its elements' errors in proportion.", "The formation energy is relative to bcc K, bcc Na, fcc Au and black P (measured enthalpies usually start from red P or else from white P, which lies higher).", "Our list of phases has no other structure of this formula, so none was compared.", "With spin–orbit coupling a gap in r²SCAN+rVV10 is usually too narrow, so it needn't be nearer the real one than the gap without."], "caution": "Some of these results are doubtful; see the notes after them.", "values": {"formation_energy_eV_per_atom": -0.536, "energy_above_hull_meV_per_atom": 23, "cohesive_energy_eV_per_atom": 2.89, "band_gap_eV": 0.83, "gap_is_direct": false, "least_direct_gap_eV": 1.01, "density_g_per_cm3": 4.97, "volume_Å3_per_atom": 24.21, "magnetic_order": "none", "formation_energy_with_spin_orbit_eV_per_atom": -0.536, "band_gap_with_spin_orbit_eV": 0.72, "least_direct_gap_with_spin_orbit_eV": 0.9, "dimensions_of_bonding": 3, "is_polar": false, "nearest_neighbours_Å": {"Au–P": 2.41, "Na–P": 2.96, "K–P": 3.19}, "neighbours": {"K": "4 P (1 at 3.19, 1 at 3.34 and 2 at 3.51 Å), 1 Na at 3.23 Å and 4 Au (2 at 3.33 and 2 at 3.37 Å)", "Na": "4 P (1 at 2.96, 1 at 3.21 and 2 at 3.26 Å) and 1 K at 3.23 Å [NaP₄, with angles of 87, 111, 126 and 133°]", "Au": "2 P at 2.41 Å (180° apart) and 2 Au at 2.90 Å", "P": "2 Au at 2.41 Å (74° apart), 4 Na (1 at 2.96, 1 at 3.21 and 2 at 3.26 Å) and 4 K (1 at 3.19, 1 at 3.34 and 2 at 3.51 Å)"}, "shortest_distances_of_other_pairs_Å": {"Na–Au": 3.33, "Na–Na": 3.52, "K–K": 3.58}, "lowest_mixture_of_other_formulas": [{"formula": "K2AuP", "space_group": "Cmcm", "share_of_atoms": 0.5, "formation_energy_eV_per_atom": -0.578, "structure_is_from": "the Materials Project"}, {"formula": "Na2AuP", "space_group": "Cmcm", "share_of_atoms": 0.5, "formation_energy_eV_per_atom": -0.54, "structure_is_by_analogy": true}], "energy_above_that_mixture_meV_per_atom": 23}, "structure": {"cell": {"a": 5.662, "b": 5.804, "c": 6.088, "beta": 104.52}, "sites": [["K", "2e", 0.4559, 0.25, 0.8224], ["Na", "2e", 0.8218, 0.25, 0.4924], ["Au", "2a", 0, 0, 0], ["P", "2e", 0.2414, 0.25, 0.2854]], "relaxed_in": "r²SCAN+rVV10", "before_relaxation": {"source": "a calculated one from the Open Quantum Materials Database", "space_group": "P2_1/m", "cell": {"a": 5.751, "b": 6.076, "c": 6.048, "beta": 104.77}, "sites": [["K", "2e", 0.4629, 0.25, 0.8179], ["Na", "2e", 0.8292, 0.25, 0.4712], ["Au", "2a", 0, 0, 0], ["P", "2e", 0.2462, 0.25, 0.2758]]}}, "notes_on_the_results": {"notes": ["Through its 4 P, Na shares edges with 4 Na, and corners with 4 Na (Na–P–Na 126 to 133°). That count leaves out K and Au.", "No moments survive from a start with parallel spins.", "The band gap is indirect, from the zone-boundary point k = (0.5, 0, −0.5) to Γ. The least direct gap lies at Γ. Here k is in the reciprocal axes of the conventional cell.", "At its size, the gap in r²SCAN+rVV10 is typically 20 to 40% too narrow, by our tests, and can be under half the real one."], "on_the_method": {"known_error": "On compounds with a large volume per atom in our tests, it missed measured formation enthalpies by 0.06 eV per atom and volumes by 1.7% on average. Its competing phases and elements may have used any of our builds. Put on one zero, their energies agreed within 0.13 meV per atom in nine of ten, but about one magnetic run in fifty ended in another state."}}, "run_times": {"relaxation_and_ground_state": ["The learned potential PET-MAD, first guess at the structure, which DFT may not use (8 atoms): 12 s on 4 vCPUs (Intel Xeon).", "r²SCAN+rVV10 single point, 4 runs (8 atoms): from 7 s (192 k-points) to 20 s (200 k-points) on 4 vCPUs, summing to 51 s.", "r²SCAN+rVV10 relaxation (8 atoms, 96 k-points, 6 steps): 11 s on 16 vCPUs (Intel Xeon).", "r²SCAN+rVV10 single point with band energies (8 atoms, 120 k-points, bands at 220 k-points): 15 s on 16 vCPUs (Intel Xeon).", "r²SCAN+rVV10 single point with band energies (8 atoms, 120 k-points, bands at 35 k-points): 17 s on 4 vCPUs (Intel Xeon).", "r²SCAN+rVV10+SOC single point with band energies, 2 runs (8 atoms, 72 k-points): 12 s (with a search for the band edges over many further k-points) and 24 s (bands at 13 k-points) on 16 vCPUs (Intel Xeon).", "Together these used 22 vCPU-minutes."]}}